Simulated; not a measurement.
{"formula": "CuFeCr4S8", "space_group": "F-43m", "property": "infrared spectrum", "method": {"name": "r²SCAN+U (U = 1 eV on Cr and 2.5 eV on Fe), from the harmonic vibrations at Γ and the Born charges, with those charges from Berry phases, and with the electronic permittivity in HSE06", "program": "dft", "known_error": "In our tests of r²SCAN on 200 measured infrared and Raman lines of 41 crystals, half of the frequencies were within 1.6% and nine in ten within 7%, soft ones worst, but no intensity was compared with a measurement; none of those tests was on a magnet or was in r²SCAN+U."}, "notes": ["By symmetry, the optical modes are 3A1 + 3E, seen in Raman spectra alone; 7T2, seen in both Raman and infrared spectra; and 3T1, seen in neither.", "The lines are at their harmonic, transverse frequencies. Stability away from Γ wasn't calculated. Intensities are areas, averaged over directions and for a mole of the formula as it's written. A relative one has the largest as 100, and is null where symmetry forbids the line. Only the main shares of the kinetic energy are given. A line with no motion named may still stretch bonds.", "The remaining notes are on the crystal's structure and ground state.", "r²SCAN's large moments can open a gap in a chalcogenide or pnictide of Fe, Co or Ni that is really a metal, as FeSe is, though a real gap may also be over twice as wide.", "r²SCAN can choose the wrong magnetic order, or give one to a crystal that really has none."], "values": {"infrared_active_lines": 7, "strongest_line_cm-1": 341, "its_intensity_km_per_mol": 1908, "total_intensity_km_per_mol": 4362, "highest_polar_longitudinal_frequency_cm-1": 381, "lines": [{"frequency_cm-1": 124, "symmetry": "T2", "relative_intensity": 0, "raman_active": true, "kinetic_energy": "Cu 77%"}, {"frequency_cm-1": 138, "symmetry": "T1", "relative_intensity": null, "raman_active": false, "kinetic_energy": "Cr 59%, S 41%"}, {"frequency_cm-1": 147, "symmetry": "T2", "relative_intensity": 0, "raman_active": true, "kinetic_energy": "Fe 50%, S 30%, Cr 19%"}, {"frequency_cm-1": 206, "symmetry": "E", "relative_intensity": null, "raman_active": true, "kinetic_energy": "Cr 76%, S 24%"}, {"frequency_cm-1": 234, "symmetry": "T1", "relative_intensity": null, "raman_active": false, "kinetic_energy": "S 97%"}, {"frequency_cm-1": 240, "symmetry": "T2", "relative_intensity": 0, "raman_active": true, "kinetic_energy": "Cr 43%, S 38%"}, {"frequency_cm-1": 248, "symmetry": "E", "relative_intensity": null, "raman_active": true, "kinetic_energy": "S 99%"}, {"frequency_cm-1": 286, "symmetry": "T2", "relative_intensity": 52, "raman_active": true, "kinetic_energy": "S 74%, Cr 17%"}, {"frequency_cm-1": 293, "symmetry": "A1", "relative_intensity": null, "raman_active": true, "kinetic_energy": "Cr 80%, S 20%"}, {"frequency_cm-1": 304, "symmetry": "T1", "relative_intensity": null, "raman_active": false, "kinetic_energy": "S 62%, Cr 38%"}, {"frequency_cm-1": 310, "symmetry": "E", "relative_intensity": null, "raman_active": true, "kinetic_energy": "S 77%, Cr 23%"}, {"frequency_cm-1": 323, "symmetry": "T2", "relative_intensity": 36, "raman_active": true, "kinetic_energy": "S 58%, Cr 39%"}, {"frequency_cm-1": 341, "symmetry": "T2", "relative_intensity": 100, "raman_active": true, "kinetic_energy": "S 81%, Fe 17%", "motion": "stretches Fe–S"}, {"frequency_cm-1": 362, "symmetry": "T2", "relative_intensity": 40, "raman_active": true, "kinetic_energy": "S 62%, Cr 36%"}, {"frequency_cm-1": 375, "symmetry": "A1", "relative_intensity": null, "raman_active": true, "kinetic_energy": "S 81%, Cr 19%"}, {"frequency_cm-1": 381, "symmetry": "A1", "relative_intensity": null, "raman_active": true, "kinetic_energy": "S 100%"}]}, "structure": {"cell": {"a": 9.907}, "sites": [["Cu", "4a", 0, 0, 0], ["Fe", "4c", 0.25, 0.25, 0.25], ["Cr", "16e", 0.6272, 0.6272, 0.6272], ["S", "16e", 0.3826, 0.3826, 0.3826], ["S", "16e", 0.8669, 0.8669, 0.8669]], "relaxed_in": "r²SCAN", "starting_structure": "a measured one from the Crystallography Open Database"}, "ground_state": {"method": "r²SCAN", "program": "dft", "energy_above_hull_meV_per_atom": 0, "magnetic_order": "ferrimagnetic"}, "notes_on_the_results": {"notes": ["In r²SCAN the gap is under 0.3 eV, so the crystal was relaxed again in r²SCAN+U, with a U of 1 eV on Cr and 2.5 eV on Fe. These results are for that crystal, and the structure that is given is the one from which it began. The new cell is 1.6% larger, and its gap on the k-mesh is 0.49 eV. In our tests HSE06's electronic permittivity was 5% below the measured one in MnO, and 7 to 25% below PBEsol+U's in four oxides.", "The Born charges, as means over directions and each element's atoms, are 0.37 for Cu, 3.40 for Fe, 2.23 for Cr and −1.59 for S. A flat surface's strongest phonon polariton, at which the permittivity is −1, lies at 379 cm⁻¹."]}, "run_times": {"this_property": ["r²SCAN+U single point, 9 runs (14 atoms, spin-polarised): from 10 s (3×3×3 k-mesh, light settings) to 47 s (4×4×4 k-mesh) on 4 vCPUs (AMD EPYC), summing to 4.4 min.", "r²SCAN+U search for the lowest filling of the orbitals, 2 runs (14 atoms, 2×2×2 k-mesh, spin-polarised, light settings): 8 to 11 s each on 4 vCPUs (AMD EPYC).", "r²SCAN+U relaxation (14 atoms, 4×4×4 k-mesh, spin-polarised, 5 steps): 33 s on 4 vCPUs (AMD EPYC).", "r²SCAN+U single point with band energies (14 atoms, 6×6×6 k-mesh, bands at 30 k-points, spin-polarised): 15 s on 16 vCPUs (AMD EPYC).", "r²SCAN+U single point with band energies (14 atoms, 6×6×6 k-mesh, bands at 5 k-points, spin-polarised): 28 s on 4 vCPUs (AMD EPYC).", "r²SCAN+U finite-difference Γ-point phonons with their ground state (14 atoms, 6×6×6 k-mesh, spin-polarised): 3.9 min on 16 vCPUs (AMD EPYC).", "r²SCAN+U single point with Berry-phase polarisation, 9 runs (14 atoms, 6×6×6 k-mesh, spin-polarised): 48 s to 2.2 min each on 16 vCPUs (AMD EPYC), summing to 14 min.", "HSE06 single point (14 atoms, 3×3×3 k-mesh, spin-polarised): 45 s on 16 vCPUs (AMD EPYC).", "HSE06 DFPT permittivity and Born charges with their ground state (14 atoms, 3×3×3 k-mesh, 6×6×6 k-mesh for the field's response in a reduced basis, 2×2×2 k-mesh for the exact exchange in that response, spin-polarised): 11 min on 32 vCPUs (Intel Xeon).", "Together these used 11 vCPU-hours."]}}